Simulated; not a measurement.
{"formula": "BaRh(SO4)2", "space_group": "P-1", "property": "band gap", "method": {"name": "HSE06, without phonons or spin–orbit coupling", "program": "dft", "known_error": "In our one test on a magnet of a 4d or 5d metal HSE06's gap was about 2 eV wider than the measured one, and in 44 magnetic insulators of 3d metals it missed by 0.7 eV on average."}, "notes": ["Whether the gap is direct is judged in the zone of the magnetic cell, which is twice as large as the crystal's primitive cell and folds its bands.", "Excitations within a partly filled d shell can absorb light far below this gap.", "An atomic sphere holds only a third to three quarters of a 4d or 5d ion's spin.", "The remaining notes are on the crystal's structure and ground state.", "r²SCAN can choose the wrong magnetic order, or give one to a crystal that really has none."], "caution": "The crystal's structure or ground state is in some doubt; see the notes after the results.", "structure": {"cell": {"a": 4.746, "b": 4.884, "c": 8.004, "alpha": 81.23, "beta": 85.88, "gamma": 67.66}, "sites": [["Ba", "1a", 0, 0, 0], ["Rh", "1b", 0, 0, 0.5], ["S", "2i", 0.3903, 0.3732, 0.2842], ["O", "2i", 0.2394, 0.2736, 0.4336], ["O", "2i", 0.2716, 0.8078, 0.7097], ["O", "2i", 0.2906, 0.334, 0.1208], ["O", "2i", 0.3355, 0.6912, 0.2837]], "relaxed_in": "r²SCAN", "starting_structure": "a calculated one from the Alexandria database"}, "values": {"band_gap_eV": 3.59, "gap_type": "indirect", "least_direct_gap_eV": 3.7, "sizes_of_the_largest_moments_within_atomic_spheres_μB": {"Rh": 0.7}}, "ground_state": {"method": "r²SCAN", "program": "dft", "energy_above_hull_meV_per_atom": 74, "band_gap_eV": 1.84, "magnetic_order": "antiferromagnetic"}, "notes_on_the_results": {"notes": ["The remaining notes are on the crystal's structure and ground state.", "The crystal's relaxation began in space group C2/m with 12 atoms in the primitive cell, and didn't keep that symmetry.", "The ground state leaves out spin–orbit coupling, which is strong on Rh, and can change or remove the moments, and with them the order and any gap."]}, "run_times": {"this_property": ["HSE06 single point with band energies (24 atoms, 24 k-points, bands at 4 k-points, spin-polarised): 2.6 min on 16 vCPUs (Intel Xeon).", "PBEsol+U single point (24 atoms, 8 k-points, spin-polarised): 16 s on 4 vCPUs (Intel Xeon).", "PBEsol+U single point (24 atoms, 8 k-points, spin-polarised): 12 s on 16 vCPUs (Intel Xeon).", "PBEsol+U search for the lowest filling of the orbitals (24 atoms, 8 k-points, spin-polarised, light settings): 62 s on 4 vCPUs (Intel Xeon).", "HSE06 single point with band energies (24 atoms, 24 k-points, bands at 4 k-points, spin-polarised): 6.9 min on 16 vCPUs (Intel Xeon).", "Together these used 2.7 vCPU-hours."]}}